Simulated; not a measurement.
{"formula": "TiMoCr4", "space_group": "F-43m", "property": "orbital make-up of the electronic states", "method": {"name": "r²SCAN, with Löwdin's projections of the states", "program": "our DFT code", "known_error": "In our tests on 61 crystals, our DFT code and VASP agreed within 0.05 eV on a centre and 1 point on a share nine times in ten, but another choice of orbitals often changes a share by 10 to 60% of itself, and typically moves a centre by 0.1 eV, or by 0.3 for an early metal's d and 0.7 for a metal's p."}, "notes": ["Our DFT code projects the states on free atoms' orbitals, made orthogonal by Löwdin's method, and our own script averages over energy, so counts and shares are approximate.", "A shell's centre is the mean energy of the middle 80% of its filled states, over all its element's atoms, and its marks are the means around their 10% and 90% points. Its count includes its share of the bonds, so a formally empty shell has one too.", "Energies are from the Fermi level, and states are counted down to −17 eV. A shell may have gaps between its marks, so its centre is a mean and needn't be a level. Weight in a distant band can pull a mark far out, and the centre too.", "Densities of states are of both spins, and are converged to about 5%, except beside narrow peaks and in dips. Those at the Fermi level are averaged over about 0.1 eV, so beside a steep edge they take in its tail.", "The rest of the states lies in shells that aren't named, such as most elements' outer s, or in no orbital, as between the atoms. Most metals' empty p shells aren't projected on, so their neighbours' counts and shares take in part of that weight.", "The remaining notes are on the crystal's structure and ground state.", "r²SCAN puts the magnetic metals Cr, Fe and Co too low in energy beside many of their compounds, so one that has been made can seem unstable, most of all where that element is among its competing phases."], "values": {"filled_shells": {"Ti 3d": {"electrons_per_atom": 2.7, "centre_eV": -2.0, "lower_mark_eV": -4.0, "upper_mark_eV": -0.6}, "Mo 4d": {"electrons_per_atom": 5.2, "centre_eV": -2.55, "lower_mark_eV": -4.2, "upper_mark_eV": -1.1}, "Cr 3d": {"electrons_per_atom": 5.2, "centre_eV": -2.24, "lower_mark_eV": -4.0, "upper_mark_eV": -0.8}}, "states_at_the_fermi_level_per_eV_per_atom": 0.96, "mean_states_per_eV_per_atom_in_ranges_from_the_fermi_level": {"−1.5 to 0 eV": 0.89, "−0.3 to 0 eV": 0.72, "0 to 0.3 eV": 1.37, "0 to 1.5 eV": 1.35}, "shares_at_the_fermi_level_percent": {"Cr 3d": 65, "Ti 3d": 16, "Mo 4d": 13, "the rest": 6}, "states_at_the_fermi_level_per_eV_per_atom_of_its_element": {"Ti 3d": 0.92, "Mo 4d": 0.77, "Cr 3d": 0.93}}, "structure": {"cell": {"a": 6.791}, "sites": [["Ti", "4a", 0, 0, 0], ["Mo", "4c", 0.25, 0.25, 0.25], ["Cr", "16e", 0.6248, 0.6248, 0.6248]], "relaxed_in": "r²SCAN", "starting_structure": "a calculated one from the Alexandria database"}, "ground_state": {"method": "r²SCAN", "program": "our DFT code", "energy_above_hull_meV_per_atom": 205, "magnetic_order": "none"}, "notes_on_the_results": {"notes": ["Within 1.5 eV of the Fermi level the density of states, per eV and atom and averaged over about 0.1 eV, is highest (1.96) at +0.30 eV. It stays above half of that from +0.03 to +0.72 eV. Within 1.5 eV of the Fermi level it is lowest (0.25) at −0.85 eV."]}, "run_times": {"this_property": ["Our DFT code, r²SCAN single point with density of states (6 atoms, 9×9×9 k-mesh, 17×17×17 k-mesh for the density of states): 25 s on 4 vCPUs (AMD EPYC)."]}}